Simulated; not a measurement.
{"formula": "Ca6In5Al", "space_group": "Cmmm", "property": "Bader charges", "method": {"name": "r²SCAN, with Bader's analysis of the density", "program": "our DFT code", "known_error": "In our tests on over 100 crystals, our DFT code's and VASP's mean charges of an element differed by 0.01 e in the median, and by about 0.3 e at most, in perchlorates, where our DFT code's match a calculation with all the electrons."}, "notes": ["A Bader charge is not an oxidation state: in a salt it's usually smaller, and in an alloy it also counts how the atoms share the space.", "Our own script averages the atoms' charges, and gives any maximum of the density on a bond between two like atoms of a non-metal or metalloid to those atoms.", "Electrons between the atoms, as in an electride, count as an atom's unless the density has a maximum there."], "values": {"mean_charges_e": {"Ca": 1.3, "In": -1.31, "Al": -1.27}, "mean_basin_volumes_Å3": {"Ca": 15.5, "In": 40.5, "Al": 38.1}}, "structure": {"cell": {"a": 5.395, "b": 16.19, "c": 7.64}, "sites": [["Ca", "4k", 0, 0, 0.2527], ["Ca", "8n", 0, 0.3347, 0.252], ["In", "2b", 0.5, 0, 0], ["In", "4i", 0, 0.1674, 0], ["In", "4j", 0, 0.1658, 0.5], ["Al", "2c", 0.5, 0, 0.5]], "relaxed_in": "r²SCAN", "starting_structure": "a calculated one from the Alexandria database"}, "ground_state": {"method": "r²SCAN", "program": "our DFT code", "energy_above_hull_meV_per_atom": 29, "magnetic_order": "none"}, "run_times": {"this_property": ["Our DFT code, r²SCAN single point with Bader charges (12 atoms, 270 k-points): 10 s on 16 vCPUs (AMD EPYC)."]}}